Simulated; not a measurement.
{"series": "Binding of C₃H₄N₂, to give M(II) with 2 × pyrazole, at a net charge of +2", "what_changes": "the element M", "about": "These values are gathered from the members' own records, and the series may have further members that aren't given here. A pair of members is compared in the methods that have both. The methods disagree on it if two put it in opposite orders, each by more than any stated margin, and it's otherwise too close to tell if one is within that margin. Signs are counted likewise. A percentage is null where the mean size is within the margin. Agreement between methods doesn't show that they're right.", "quantities": [{"quantity": "log₁₀ K of binding, with 12 outer waters", "methods_and_checks": ["Single points in def2-TZVPD and SMD water, with any CCSD(T) in a local approximation (DLPNO) and near its basis limit, on B3LYP-D4's structures and vibrations of the lowest forms that a learned potential proposed, at 25 °C. Any CCSD(T) has ωB97M-V's outer waters. All methods share their arrangements, which scatter by about 6 kJ/mol a solute, so small differences between members may be chance. Against 553 binding constants that were measured, or follow from measured constants, ωB97M-V's values with 12 outer waters were 2.5 powers of ten off on average (50% of their mean size), with a mean error of +1.8. The other methods' average misses were: PBE0-D3(BJ) 3.3, r²SCAN-D4 2.9, CCSD(T) 2.5 (on 131). Between like-charged cases that differ only in the ion or the ligand, the 2741 changes were off by 67% of their measured mean size, and 92% of the 1754 of a power of ten or more had the right sign. Within one oxidation state, the 2708 changes were off by 67% of their measured mean size, and 92% of the 1736 of a power of ten or more had the right sign. The check of ωB97M-V, whose marks were 2 powers of ten, 50% and 85%, was missed."], "members": [{"member": "Mn", "note": "[Mn(C₃H₄N₂)(H₂O)₅]²⁺ + C₃H₄N₂ ⇌ [Mn(C₃H₄N₂)₂(H₂O)₄]²⁺ + H₂O.", "ωB97M-V": 0.3, "PBE0-D3(BJ)": -0.9, "r²SCAN-D4": -0.6}, {"member": "Fe", "note": "[Fe(C₃H₄N₂)(H₂O)₅]²⁺ + C₃H₄N₂ ⇌ [Fe(C₃H₄N₂)₂(H₂O)₄]²⁺ + H₂O.", "ωB97M-V": 0.8, "PBE0-D3(BJ)": -0.4, "r²SCAN-D4": -0.2}, {"member": "Co", "note": "[Co(C₃H₄N₂)(H₂O)₅]²⁺ + C₃H₄N₂ ⇌ [Co(C₃H₄N₂)₂(H₂O)₄]²⁺ + H₂O.", "ωB97M-V": 4.3, "PBE0-D3(BJ)": 3.9, "r²SCAN-D4": 4.3}, {"member": "Ni", "note": "[Ni(C₃H₄N₂)(H₂O)₅]²⁺ + C₃H₄N₂ ⇌ [Ni(C₃H₄N₂)₂(H₂O)₄]²⁺ + H₂O.", "ωB97M-V": 2.6, "PBE0-D3(BJ)": 2.3, "r²SCAN-D4": 2.4}, {"member": "Cu", "note": "[Cu(C₃H₄N₂)(H₂O)₅]²⁺ + C₃H₄N₂ ⇌ [Cu(C₃H₄N₂)₂(H₂O)₄]²⁺ + H₂O.", "ωB97M-V": 4.9, "PBE0-D3(BJ)": 5.0, "r²SCAN-D4": 4.0}, {"member": "Zn", "note": "[Zn(C₃H₄N₂)(H₂O)₅]²⁺ + C₃H₄N₂ ⇌ [Zn(C₃H₄N₂)₂(H₂O)₄]²⁺ + H₂O.", "ωB97M-V": 1.5, "PBE0-D3(BJ)": 2.2, "r²SCAN-D4": 1.0}, {"member": "Ru", "note": "[Ru(C₃H₄N₂)(H₂O)₅]²⁺ + C₃H₄N₂ ⇌ [Ru(C₃H₄N₂)₂(H₂O)₄]²⁺ + H₂O.", "ωB97M-V": 8.0, "PBE0-D3(BJ)": 8.1, "r²SCAN-D4": 10.0}, {"member": "Pd", "note": "[Pd(C₃H₄N₂)(H₂O)₃]²⁺ + C₃H₄N₂ ⇌ [Pd(C₃H₄N₂)₂(H₂O)₂]²⁺ + H₂O.", "ωB97M-V": 9.3, "PBE0-D3(BJ)": 9.3, "r²SCAN-D4": 9.1, "CCSD(T)": 10.1}, {"member": "Cd", "note": "[Cd(C₃H₄N₂)(H₂O)₅]²⁺ + C₃H₄N₂ ⇌ [Cd(C₃H₄N₂)₂(H₂O)₄]²⁺ + H₂O.", "ωB97M-V": 2.8, "PBE0-D3(BJ)": 2.8, "r²SCAN-D4": 2.4}, {"member": "Sn", "note": "[Sn(C₃H₄N₂)(H₂O)₃]²⁺ + C₃H₄N₂ ⇌ [Sn(C₃H₄N₂)₂(H₂O)₃]²⁺. Its record lists a doubt.", "ωB97M-V": 0.2, "PBE0-D3(BJ)": -1.1, "r²SCAN-D4": -2.0}, {"member": "Pt", "note": "[Pt(C₃H₄N₂)(H₂O)₃]²⁺ + C₃H₄N₂ ⇌ [Pt(C₃H₄N₂)₂(H₂O)₂]²⁺ + H₂O.", "ωB97M-V": 12.0, "PBE0-D3(BJ)": 11.6, "r²SCAN-D4": 12.4, "CCSD(T)": 13.1}, {"member": "Hg", "note": "[Hg(C₃H₄N₂)(H₂O)₅]²⁺ + C₃H₄N₂ ⇌ [Hg(C₃H₄N₂)₂(H₂O)₂]²⁺ + 3 H₂O.", "ωB97M-V": 6.0, "PBE0-D3(BJ)": 7.5, "r²SCAN-D4": 6.0, "CCSD(T)": 9.7}, {"member": "Pb", "note": "[Pb(C₃H₄N₂)(H₂O)₅]²⁺ + C₃H₄N₂ ⇌ [Pb(C₃H₄N₂)₂(H₂O)₄]²⁺ + H₂O.", "ωB97M-V": 0.8, "PBE0-D3(BJ)": -0.2, "r²SCAN-D4": -0.1}], "agreement": {"all methods": {"on_each_member's_sign": {"agree": 9, "disagree": 0, "too_close_to_tell": 4}, "on_each_pair's_order": {"agree": 69, "disagree": 1, "too_close_to_tell": 8}}, "PBE0-D3(BJ) against ωB97M-V": {"on_each_member's_sign": {"agree": 9, "disagree": 0, "too_close_to_tell": 4}, "on_each_pair's_order": {"agree": 72, "disagree": 0, "too_close_to_tell": 6}, "mean_difference": -0.262, "mean_absolute_difference_as_percent_of_the_mean_size": 15.3, "mean_absolute_difference_in_changes_between_members_as_percent_of_their_mean_size": 21.3}, "r²SCAN-D4 against ωB97M-V": {"on_each_member's_sign": {"agree": 9, "disagree": 0, "too_close_to_tell": 4}, "on_each_pair's_order": {"agree": 71, "disagree": 1, "too_close_to_tell": 6}, "mean_difference": -0.369, "mean_absolute_difference_as_percent_of_the_mean_size": 17.9, "mean_absolute_difference_in_changes_between_members_as_percent_of_their_mean_size": 23.8}, "CCSD(T) against ωB97M-V": {"on_each_member's_sign": {"disagree": 0}, "on_each_pair's_order": {"agree": 2, "disagree": 0, "too_close_to_tell": 1}, "mean_difference": 1.87, "mean_absolute_difference_as_percent_of_the_mean_size": 20.5, "mean_absolute_difference_in_changes_between_members_as_percent_of_their_mean_size": 48.3}}}, {"quantity": "log₁₀ K of binding, with no outer waters", "methods_and_checks": ["Single points in def2-TZVPD and SMD water, with any CCSD(T) in a local approximation (DLPNO) and near its basis limit, on B3LYP-D4's structures and vibrations of the lowest forms that a learned potential proposed, at 25 °C. Each species' form was chosen by ωB97M-V, allowing for outer waters, and so needn't be its lowest without them, or in another method. Against 553 binding constants that were measured, or follow from measured constants, ωB97M-V's values with no outer waters were 9.3 powers of ten off on average (185% of their mean size), with a mean error of +9.3. The other methods' average misses were: PBE0-D3(BJ) 10.0, r²SCAN-D4 10.1, LC-ωPBE-D3(BJ) 10.4, CCSD(T) 9.1 (on 188). Between like-charged cases that differ only in the ion or the ligand, the 2741 changes were off by 121% of their measured mean size, and 93% of the 1754 of a power of ten or more had the right sign. Within one oxidation state, the 2708 changes were off by 120% of their measured mean size, and 93% of the 1736 of a power of ten or more had the right sign. The check of ωB97M-V, whose marks were 2 powers of ten, 50% and 85%, was missed."], "members": [{"member": "Mn", "note": "[Mn(C₃H₄N₂)(H₂O)₅]²⁺ + C₃H₄N₂ ⇌ [Mn(C₃H₄N₂)₂(H₂O)₅]²⁺.", "PBE0-D3(BJ)": -3.2, "r²SCAN-D4": -2.7, "LC-ωPBE-D3(BJ)": -3.2}, {"member": "Fe", "note": "[Fe(C₃H₄N₂)(H₂O)₅]²⁺ + C₃H₄N₂ ⇌ [Fe(C₃H₄N₂)₂(H₂O)₄]²⁺ + H₂O.", "PBE0-D3(BJ)": 0.2, "r²SCAN-D4": -0.3}, {"member": "Co", "note": "[Co(C₃H₄N₂)(H₂O)₅]²⁺ + C₃H₄N₂ ⇌ [Co(C₃H₄N₂)₂(H₂O)₄]²⁺ + H₂O.", "ωB97M-V": 1.5, "PBE0-D3(BJ)": 2.0, "r²SCAN-D4": 1.7, "LC-ωPBE-D3(BJ)": 2.5}, {"member": "Ni", "note": "[Ni(C₃H₄N₂)(H₂O)₅]²⁺ + C₃H₄N₂ ⇌ [Ni(C₃H₄N₂)₂(H₂O)₄]²⁺ + H₂O.", "ωB97M-V": 2.4, "PBE0-D3(BJ)": 2.6, "r²SCAN-D4": 2.7, "LC-ωPBE-D3(BJ)": 3.4}, {"member": "Cu", "note": "[Cu(C₃H₄N₂)(H₂O)₅]²⁺ + C₃H₄N₂ ⇌ [Cu(C₃H₄N₂)₂(H₂O)₄]²⁺ + H₂O.", "ωB97M-V": 3.5, "PBE0-D3(BJ)": 4.1, "r²SCAN-D4": 3.7, "LC-ωPBE-D3(BJ)": 5.0}, {"member": "Zn", "note": "[Zn(C₃H₄N₂)(H₂O)₅]²⁺ + C₃H₄N₂ ⇌ [Zn(C₃H₄N₂)₂(H₂O)₄]²⁺ + H₂O.", "ωB97M-V": 1.5, "PBE0-D3(BJ)": 1.9, "r²SCAN-D4": 1.3, "LC-ωPBE-D3(BJ)": 2.5}, {"member": "Ru", "note": "[Ru(C₃H₄N₂)(H₂O)₅]²⁺ + C₃H₄N₂ ⇌ [Ru(C₃H₄N₂)₂(H₂O)₄]²⁺ + H₂O.", "ωB97M-V": 8.2, "PBE0-D3(BJ)": 9.4, "r²SCAN-D4": 10.9, "LC-ωPBE-D3(BJ)": 8.7}, {"member": "Pd", "note": "[Pd(C₃H₄N₂)(H₂O)₃]²⁺ + C₃H₄N₂ ⇌ [Pd(C₃H₄N₂)₂(H₂O)₂]²⁺ + H₂O.", "ωB97M-V": 8.9, "PBE0-D3(BJ)": 10.1, "r²SCAN-D4": 10.0, "LC-ωPBE-D3(BJ)": 10.6, "CCSD(T)": 9.8}, {"member": "Cd", "note": "[Cd(C₃H₄N₂)(H₂O)₅]²⁺ + C₃H₄N₂ ⇌ [Cd(C₃H₄N₂)₂(H₂O)₄]²⁺ + H₂O.", "ωB97M-V": 1.7, "PBE0-D3(BJ)": 2.1, "r²SCAN-D4": 1.4, "LC-ωPBE-D3(BJ)": 2.5}, {"member": "Sn", "note": "[Sn(C₃H₄N₂)(H₂O)₃]²⁺ + C₃H₄N₂ ⇌ [Sn(C₃H₄N₂)₂(H₂O)₃]²⁺. Its record lists a doubt.", "ωB97M-V": -0.1, "r²SCAN-D4": 0.2, "LC-ωPBE-D3(BJ)": 0.3}, {"member": "Pt", "note": "[Pt(C₃H₄N₂)(H₂O)₃]²⁺ + C₃H₄N₂ ⇌ [Pt(C₃H₄N₂)₂(H₂O)₂]²⁺ + H₂O.", "ωB97M-V": 12.5, "PBE0-D3(BJ)": 14.0, "r²SCAN-D4": 13.8, "LC-ωPBE-D3(BJ)": 14.2, "CCSD(T)": 13.6}, {"member": "Hg", "note": "[Hg(C₃H₄N₂)(H₂O)₅]²⁺ + C₃H₄N₂ ⇌ [Hg(C₃H₄N₂)₂(H₂O)₂]²⁺ + 3 H₂O.", "ωB97M-V": 7.7, "PBE0-D3(BJ)": 10.3, "r²SCAN-D4": 7.9, "LC-ωPBE-D3(BJ)": 11.0, "CCSD(T)": 11.4}, {"member": "Pb", "note": "[Pb(C₃H₄N₂)(H₂O)₄]²⁺ + C₃H₄N₂ ⇌ [Pb(C₃H₄N₂)₂(H₂O)₄]²⁺.", "ωB97M-V": -0.8, "PBE0-D3(BJ)": -0.8, "r²SCAN-D4": -0.6, "LC-ωPBE-D3(BJ)": -0.8}]}, {"quantity": "the product's shortest bond from the centre to that ligand, in Å", "methods_and_checks": ["B3LYP-D4 in C-PCM water, with no outer waters. Each species' form was chosen by ωB97M-V, allowing for outer waters, and so needn't be its lowest without them, or in another method."], "members": [{"member": "Mn", "note": "In [Mn(C₃H₄N₂)₂(H₂O)₅]²⁺.", "B3LYP-D4": 2.176}, {"member": "Fe", "note": "In [Fe(C₃H₄N₂)₂(H₂O)₄]²⁺.", "B3LYP-D4": 2.124}, {"member": "Co", "note": "In [Co(C₃H₄N₂)₂(H₂O)₄]²⁺.", "B3LYP-D4": 2.079}, {"member": "Ni", "note": "In [Ni(C₃H₄N₂)₂(H₂O)₄]²⁺.", "B3LYP-D4": 2.053}, {"member": "Cu", "note": "In [Cu(C₃H₄N₂)₂(H₂O)₄]²⁺.", "B3LYP-D4": 1.989}, {"member": "Zn", "note": "In [Zn(C₃H₄N₂)₂(H₂O)₄]²⁺.", "B3LYP-D4": 2.081}, {"member": "Ru", "note": "In [Ru(C₃H₄N₂)₂(H₂O)₄]²⁺.", "B3LYP-D4": 2.025}, {"member": "Pd", "note": "In [Pd(C₃H₄N₂)₂(H₂O)₂]²⁺.", "B3LYP-D4": 1.983}, {"member": "Cd", "note": "In [Cd(C₃H₄N₂)₂(H₂O)₄]²⁺.", "B3LYP-D4": 2.27}, {"member": "Sn", "note": "In [Sn(C₃H₄N₂)₂(H₂O)₃]²⁺.", "B3LYP-D4": 2.33}, {"member": "Pt", "note": "In [Pt(C₃H₄N₂)₂(H₂O)₂]²⁺.", "B3LYP-D4": 1.987}, {"member": "Hg", "note": "In [Hg(C₃H₄N₂)₂(H₂O)₂]²⁺.", "B3LYP-D4": 2.058}, {"member": "Pb", "note": "In [Pb(C₃H₄N₂)₂(H₂O)₄]²⁺.", "B3LYP-D4": 2.467}]}]}